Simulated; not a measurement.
{"series": "O K edges: perfect cells of amorphous In–Ga–Zn oxide (In:Ga:Zn = 1:3:6)", "what_changes": "the cell, or the atom", "about": "These values are gathered from the members' own records, and the series may have further members that aren't given here. A pair of members is compared in the methods that have both. The methods disagree on it if two put it in opposite orders, each by more than any stated margin, and it's otherwise too close to tell if one is within that margin. Signs are counted likewise. A percentage is null where the mean size is within the margin. Agreement between methods doesn't show that they're right.", "quantities": [{"quantity": "the edge of an O drawn at random, in eV", "methods_and_checks": ["Plane-wave PAW DFT in VASP 6.6.1, with the potentials In_d, Ga_d_GW, Zn, O and H, at 450 eV, in a periodic amorphous cell of about 72 metal atoms, made self-consistent at the one k-point (¼, ¼, ¼). Each run begins with a rough one in PBEsol, which in a charged cell gives a BRMIX warning, as it starts from neutral atoms. Every run is a single point at a structure that r²SCAN relaxed in our DFT code, in a cell that a learned potential had quenched. The O K edge is the absorption of X-rays by one O's 1s electron, in the dipole approximation, as the mean of three polarisations. The cell is made self-consistent, without spin, with a whole 1s electron or half of one taken from that O and from the cell, in the meta-GGA r²SCAN or LAK. With that density held, the empty levels are found at four special k-points. A line's energy is its level, plus the cost in total energy of the whole hole in the same functional, plus one constant for each method, which puts crystalline ZnO's highest peak at 537.6 eV, the median of seven published spectra, which span 1.1 eV. Lines are Gaussians, 1 eV wide at half height, and there are no vibrations or excitations of a second electron. Everything is for 528 to 548 eV. The edge is where the cross-section first reaches 0.25 Mb, the mean energy is weighted by it, and a peak is a maximum that stands out by 3% of the highest. An initial-state shift is the depth of r²SCAN's 1s level with no hole, less the mean in the perfect cell. The O were drawn at random. In, Ga and Zn count as bonded to O within 2.65, 2.35 and 2.5 Å, and to H within 2.45, 2.2 and 2.25, and H to O within 1.3. At three sites in r²SCAN with a whole hole, a 3×3×3 mesh in place of the four k-points changed the cross-section by 1% on average, and moved the edge and peaks by at most 0.1 eV, though a faint peak can come or go. No larger cell was tried, and no second code has repeated a spectrum. Six measured peaks of crystalline β-Ga₂O₃, In₂O₃ and Mg(OH)₂ were compared with our nearest ones. On the scale that we had fixed beforehand, from the highest peaks of ZnO and MgO, r²SCAN's with a whole hole were 1.0 eV off on average, or 30% of the peaks' spacing, which misses our bar of 15%. That matched different peaks of MgO, so after seeing the spectra we set the scale here on ZnO alone. On it the miss is 0.5 eV (15%) with a whole hole in either functional, which is no fresh test. Half a hole does as well on the oxides, but gives no separate first peak in the hydroxide. The heights weren't checked, and we found no measured spectrum of a film like these or of a defect."], "members": [{"member": "cell 1, O 121 (InGaZn2)", "r²SCAN, whole hole": 532.03, "r²SCAN, half a hole": 532.02, "LAK, whole hole": 531.93}, {"member": "cell 1, O 123 (Zn3)", "r²SCAN, whole hole": 531.72, "r²SCAN, half a hole": 531.64, "LAK, whole hole": 531.65}, {"member": "cell 1, O 130 (InZn3)", "r²SCAN, whole hole": 531.79, "r²SCAN, half a hole": 531.58, "LAK, whole hole": 531.71}, {"member": "cell 1, O 138 (Ga2Zn2)", "r²SCAN, whole hole": 533.26, "r²SCAN, half a hole": 533.34, "LAK, whole hole": 533.22}, {"member": "cell 1, O 144 (GaZn3)", "r²SCAN, whole hole": 532.62, "r²SCAN, half a hole": 532.61, "LAK, whole hole": 532.54}, {"member": "cell 1, O 146 (Zn3)", "r²SCAN, whole hole": 531.66, "r²SCAN, half a hole": 531.53, "LAK, whole hole": 531.49}, {"member": "cell 1, O 89 (InGaZn2)", "r²SCAN, whole hole": 531.89, "r²SCAN, half a hole": 531.85, "LAK, whole hole": 531.75}, {"member": "cell 1, O 95 (Ga2Zn)", "r²SCAN, whole hole": 532.37, "r²SCAN, half a hole": 532.3, "LAK, whole hole": 532.25}, {"member": "cell 2, O 100 (GaZn2)", "r²SCAN, whole hole": 532.37, "r²SCAN, half a hole": 532.37, "LAK, whole hole": 532.27}, {"member": "cell 2, O 103 (Ga2Zn2)", "r²SCAN, whole hole": 532.55, "r²SCAN, half a hole": 532.64, "LAK, whole hole": 532.48}, {"member": "cell 2, O 108 (Ga2Zn)", "r²SCAN, whole hole": 532.54, "r²SCAN, half a hole": 532.55, "LAK, whole hole": 532.48}, {"member": "cell 2, O 109 (GaZn2)", "r²SCAN, whole hole": 532.38, "r²SCAN, half a hole": 532.35, "LAK, whole hole": 532.32}, {"member": "cell 2, O 113 (InGaZn2)", "r²SCAN, whole hole": 532.41, "r²SCAN, half a hole": 532.28, "LAK, whole hole": 532.29}, {"member": "cell 2, O 123 (GaZn3)", "r²SCAN, whole hole": 532.28, "r²SCAN, half a hole": 532.2, "LAK, whole hole": 532.19}, {"member": "cell 2, O 130 (InZn3)", "r²SCAN, whole hole": 532.39, "r²SCAN, half a hole": 532.21, "LAK, whole hole": 532.36}, {"member": "cell 2, O 99 (InGa2)", "r²SCAN, whole hole": 532.77, "r²SCAN, half a hole": 532.71, "LAK, whole hole": 532.74}, {"member": "cell 3, O 118 (InGaZn2)", "r²SCAN, whole hole": 532.12, "r²SCAN, half a hole": 532.04, "LAK, whole hole": 532.06}, {"member": "cell 3, O 122 (Ga3)", "r²SCAN, whole hole": 533.21, "r²SCAN, half a hole": 533.28, "LAK, whole hole": 533.16}, {"member": "cell 3, O 142 (InZn3)", "r²SCAN, whole hole": 531.86, "r²SCAN, half a hole": 531.65, "LAK, whole hole": 531.81}, {"member": "cell 3, O 146 (GaZn3)", "r²SCAN, whole hole": 532.86, "r²SCAN, half a hole": 532.93, "LAK, whole hole": 532.7}, {"member": "cell 3, O 147 (GaZn2)", "r²SCAN, whole hole": 532.18, "r²SCAN, half a hole": 532.06, "LAK, whole hole": 532.13}, {"member": "cell 3, O 148 (Ga3)", "r²SCAN, whole hole": 532.53, "r²SCAN, half a hole": 532.61, "LAK, whole hole": 532.46}, {"member": "cell 3, O 92 (InGaZn2)", "r²SCAN, whole hole": 532.21, "r²SCAN, half a hole": 532.04, "LAK, whole hole": 532.13}, {"member": "cell 3, O 96 (InGaZn)", "r²SCAN, whole hole": 532.1, "r²SCAN, half a hole": 532.01, "LAK, whole hole": 532.08}, {"member": "cell 4, O 101 (Ga2Zn)", "r²SCAN, whole hole": 532.64, "r²SCAN, half a hole": 532.63, "LAK, whole hole": 532.59}, {"member": "cell 4, O 115 (InGaZn)", "r²SCAN, whole hole": 531.92, "r²SCAN, half a hole": 531.73, "LAK, whole hole": 531.89}, {"member": "cell 4, O 120 (GaZn3)", "r²SCAN, whole hole": 532.86, "r²SCAN, half a hole": 532.94, "LAK, whole hole": 532.79}, {"member": "cell 4, O 122 (GaZn3)", "r²SCAN, whole hole": 532.19, "r²SCAN, half a hole": 532.02, "LAK, whole hole": 532.03}, {"member": "cell 4, O 123 (InZn2)", "r²SCAN, whole hole": 531.46, "r²SCAN, half a hole": 531.31, "LAK, whole hole": 531.38}, {"member": "cell 4, O 127 (InGaZn2)", "r²SCAN, whole hole": 532.13, "r²SCAN, half a hole": 532.11, "LAK, whole hole": 532.08}, {"member": "cell 4, O 77 (Ga2Zn)", "r²SCAN, whole hole": 532.73, "r²SCAN, half a hole": 532.68, "LAK, whole hole": 532.65}, {"member": "cell 4, O 82 (Zn4)", "r²SCAN, whole hole": 532.19, "r²SCAN, half a hole": 532.03, "LAK, whole hole": 532.09}, {"member": "cell 5, O 108 (InGaZn)", "r²SCAN, whole hole": 532.02, "r²SCAN, half a hole": 531.85, "LAK, whole hole": 531.97}, {"member": "cell 5, O 112 (Ga2Zn)", "r²SCAN, whole hole": 532.81, "r²SCAN, half a hole": 532.77, "LAK, whole hole": 532.76}, {"member": "cell 5, O 136 (InZn4)", "r²SCAN, whole hole": 532.06, "r²SCAN, half a hole": 531.89, "LAK, whole hole": 531.99}, {"member": "cell 5, O 144 (InZn3)", "r²SCAN, whole hole": 531.9, "r²SCAN, half a hole": 531.66, "LAK, whole hole": 531.76}, {"member": "cell 5, O 149 (GaZn3)", "r²SCAN, whole hole": 532.41, "r²SCAN, half a hole": 532.3, "LAK, whole hole": 532.37}, {"member": "cell 5, O 152 (Ga2Zn)", "r²SCAN, whole hole": 532.24, "r²SCAN, half a hole": 532.17, "LAK, whole hole": 532.19}, {"member": "cell 5, O 82 (InGaZn2)", "r²SCAN, whole hole": 531.72, "r²SCAN, half a hole": 531.54, "LAK, whole hole": 531.64}, {"member": "cell 5, O 98 (InGa2)", "r²SCAN, whole hole": 532.52, "r²SCAN, half a hole": 532.58, "LAK, whole hole": 532.48}, {"member": "cell 6, O 108 (Zn4)", "r²SCAN, whole hole": 532.44, "r²SCAN, half a hole": 532.36, "LAK, whole hole": 532.27}, {"member": "cell 6, O 140 (GaZn3)", "r²SCAN, whole hole": 532.75, "r²SCAN, half a hole": 532.7, "LAK, whole hole": 532.61}, {"member": "cell 6, O 143 (Ga2Zn)", "r²SCAN, whole hole": 532.95, "r²SCAN, half a hole": 532.92, "LAK, whole hole": 532.92}, {"member": "cell 6, O 76 (Zn4)", "r²SCAN, whole hole": 532.08, "r²SCAN, half a hole": 531.97, "LAK, whole hole": 532.0}, {"member": "cell 6, O 79 (In2GaZn)", "r²SCAN, whole hole": 531.87, "r²SCAN, half a hole": 531.7, "LAK, whole hole": 531.82}, {"member": "cell 6, O 87 (InGa2)", "r²SCAN, whole hole": 532.47, "r²SCAN, half a hole": 532.46, "LAK, whole hole": 532.47}, {"member": "cell 6, O 91 (InGaZn)", "r²SCAN, whole hole": 532.2, "r²SCAN, half a hole": 532.11, "LAK, whole hole": 532.11}, {"member": "cell 6, O 92 (GaZn2)", "r²SCAN, whole hole": 532.2, "r²SCAN, half a hole": 532.06, "LAK, whole hole": 532.14}, {"member": "cell 7, O 106 (InGaZn)", "r²SCAN, whole hole": 532.13, "r²SCAN, half a hole": 532.14, "LAK, whole hole": 532.13}, {"member": "cell 7, O 112 (GaZn3)", "r²SCAN, whole hole": 532.14, "r²SCAN, half a hole": 532.07, "LAK, whole hole": 532.01}, {"member": "cell 7, O 127 (Ga2Zn)", "r²SCAN, whole hole": 532.59, "r²SCAN, half a hole": 532.98, "LAK, whole hole": 532.54}, {"member": "cell 7, O 134 (InGaZn)", "r²SCAN, whole hole": 532.02, "r²SCAN, half a hole": 531.83, "LAK, whole hole": 531.98}, {"member": "cell 7, O 146 (GaZn2)", "r²SCAN, whole hole": 532.2, "r²SCAN, half a hole": 532.04, "LAK, whole hole": 532.09}, {"member": "cell 7, O 149 (InZn2)", "r²SCAN, whole hole": 531.66, "r²SCAN, half a hole": 531.53, "LAK, whole hole": 531.55}, {"member": "cell 7, O 71 (GaZn2)", "r²SCAN, whole hole": 532.16, "r²SCAN, half a hole": 532.02, "LAK, whole hole": 532.08}, {"member": "cell 7, O 97 (In2Zn)", "r²SCAN, whole hole": 531.07, "r²SCAN, half a hole": 530.78, "LAK, whole hole": 531.02}, {"member": "cell 8, O 104 (InZn3)", "r²SCAN, whole hole": 531.91, "r²SCAN, half a hole": 531.82, "LAK, whole hole": 531.77}, {"member": "cell 8, O 105 (InZn3)", "r²SCAN, whole hole": 531.83, "r²SCAN, half a hole": 531.65, "LAK, whole hole": 531.66}, {"member": "cell 8, O 109 (InZn2)", "r²SCAN, whole hole": 531.53, "r²SCAN, half a hole": 531.49, "LAK, whole hole": 531.46}, {"member": "cell 8, O 110 (GaZn3)", "r²SCAN, whole hole": 532.73, "r²SCAN, half a hole": 532.67, "LAK, whole hole": 532.65}, {"member": "cell 8, O 120 (GaZn2)", "r²SCAN, whole hole": 532.03, "r²SCAN, half a hole": 531.95, "LAK, whole hole": 531.96}, {"member": "cell 8, O 152 (GaZn2)", "r²SCAN, whole hole": 532.32, "r²SCAN, half a hole": 532.35, "LAK, whole hole": 532.23}, {"member": "cell 8, O 86 (Ga2Zn2)", "r²SCAN, whole hole": 533.49, "r²SCAN, half a hole": 533.55, "LAK, whole hole": 533.45}, {"member": "cell 8, O 99 (GaZn2)", "r²SCAN, whole hole": 532.35, "r²SCAN, half a hole": 532.42, "LAK, whole hole": 532.33}], "agreement": {"margin": 0.1, "all methods": {"on_each_member's_sign": {"agree": 64, "disagree": 0}, "on_each_pair's_order": {"agree": 1642, "disagree": 7, "too_close_to_tell": 367}}, "r²SCAN, half a hole against r²SCAN, whole hole": {"on_each_member's_sign": {"agree": 64, "disagree": 0}, "on_each_pair's_order": {"agree": 1674, "disagree": 5, "too_close_to_tell": 337}, "mean_difference": -0.0694, "mean_absolute_difference_as_percent_of_the_mean_size": 0.0, "mean_absolute_difference_in_changes_between_members_as_percent_of_their_mean_size": 23.6}, "LAK, whole hole against r²SCAN, whole hole": {"on_each_member's_sign": {"agree": 64, "disagree": 0}, "on_each_pair's_order": {"agree": 1702, "disagree": 0, "too_close_to_tell": 314}, "mean_difference": -0.0767, "mean_absolute_difference_as_percent_of_the_mean_size": 0.0, "mean_absolute_difference_in_changes_between_members_as_percent_of_their_mean_size": 9.5}}}, {"quantity": "the mean energy of an O drawn at random, in eV", "methods_and_checks": ["Plane-wave PAW DFT in VASP 6.6.1, with the potentials In_d, Ga_d_GW, Zn, O and H, at 450 eV, in a periodic amorphous cell of about 72 metal atoms, made self-consistent at the one k-point (¼, ¼, ¼). Each run begins with a rough one in PBEsol, which in a charged cell gives a BRMIX warning, as it starts from neutral atoms. Every run is a single point at a structure that r²SCAN relaxed in our DFT code, in a cell that a learned potential had quenched. The O K edge is the absorption of X-rays by one O's 1s electron, in the dipole approximation, as the mean of three polarisations. The cell is made self-consistent, without spin, with a whole 1s electron or half of one taken from that O and from the cell, in the meta-GGA r²SCAN or LAK. With that density held, the empty levels are found at four special k-points. A line's energy is its level, plus the cost in total energy of the whole hole in the same functional, plus one constant for each method, which puts crystalline ZnO's highest peak at 537.6 eV, the median of seven published spectra, which span 1.1 eV. Lines are Gaussians, 1 eV wide at half height, and there are no vibrations or excitations of a second electron. Everything is for 528 to 548 eV. The edge is where the cross-section first reaches 0.25 Mb, the mean energy is weighted by it, and a peak is a maximum that stands out by 3% of the highest. An initial-state shift is the depth of r²SCAN's 1s level with no hole, less the mean in the perfect cell. The O were drawn at random. In, Ga and Zn count as bonded to O within 2.65, 2.35 and 2.5 Å, and to H within 2.45, 2.2 and 2.25, and H to O within 1.3. At three sites in r²SCAN with a whole hole, a 3×3×3 mesh in place of the four k-points changed the cross-section by 1% on average, and moved the edge and peaks by at most 0.1 eV, though a faint peak can come or go. No larger cell was tried, and no second code has repeated a spectrum. Six measured peaks of crystalline β-Ga₂O₃, In₂O₃ and Mg(OH)₂ were compared with our nearest ones. On the scale that we had fixed beforehand, from the highest peaks of ZnO and MgO, r²SCAN's with a whole hole were 1.0 eV off on average, or 30% of the peaks' spacing, which misses our bar of 15%. That matched different peaks of MgO, so after seeing the spectra we set the scale here on ZnO alone. On it the miss is 0.5 eV (15%) with a whole hole in either functional, which is no fresh test. Half a hole does as well on the oxides, but gives no separate first peak in the hydroxide. The heights weren't checked, and we found no measured spectrum of a film like these or of a defect."], "members": [{"member": "cell 1, O 121 (InGaZn2)", "r²SCAN, whole hole": 538.42, "r²SCAN, half a hole": 538.75, "LAK, whole hole": 538.4}, {"member": "cell 1, O 123 (Zn3)", "r²SCAN, whole hole": 538.58, "r²SCAN, half a hole": 538.83, "LAK, whole hole": 538.49}, {"member": "cell 1, O 130 (InZn3)", "r²SCAN, whole hole": 538.74, "r²SCAN, half a hole": 538.97, "LAK, whole hole": 538.68}, {"member": "cell 1, O 138 (Ga2Zn2)", "r²SCAN, whole hole": 538.5, "r²SCAN, half a hole": 538.97, "LAK, whole hole": 538.47}, {"member": "cell 1, O 144 (GaZn3)", "r²SCAN, whole hole": 538.69, "r²SCAN, half a hole": 539.11, "LAK, whole hole": 538.63}, {"member": "cell 1, O 146 (Zn3)", "r²SCAN, whole hole": 538.45, "r²SCAN, half a hole": 538.68, "LAK, whole hole": 538.34}, {"member": "cell 1, O 89 (InGaZn2)", "r²SCAN, whole hole": 538.54, "r²SCAN, half a hole": 538.81, "LAK, whole hole": 538.51}, {"member": "cell 1, O 95 (Ga2Zn)", "r²SCAN, whole hole": 538.78, "r²SCAN, half a hole": 539.2, "LAK, whole hole": 538.73}, {"member": "cell 2, O 100 (GaZn2)", "r²SCAN, whole hole": 538.7, "r²SCAN, half a hole": 539.04, "LAK, whole hole": 538.64}, {"member": "cell 2, O 103 (Ga2Zn2)", "r²SCAN, whole hole": 538.51, "r²SCAN, half a hole": 538.86, "LAK, whole hole": 538.47}, {"member": "cell 2, O 108 (Ga2Zn)", "r²SCAN, whole hole": 538.38, "r²SCAN, half a hole": 538.71, "LAK, whole hole": 538.34}, {"member": "cell 2, O 109 (GaZn2)", "r²SCAN, whole hole": 538.7, "r²SCAN, half a hole": 539.03, "LAK, whole hole": 538.63}, {"member": "cell 2, O 113 (InGaZn2)", "r²SCAN, whole hole": 538.33, "r²SCAN, half a hole": 538.7, "LAK, whole hole": 538.28}, {"member": "cell 2, O 123 (GaZn3)", "r²SCAN, whole hole": 538.62, "r²SCAN, half a hole": 539.01, "LAK, whole hole": 538.59}, {"member": "cell 2, O 130 (InZn3)", "r²SCAN, whole hole": 538.7, "r²SCAN, half a hole": 539.08, "LAK, whole hole": 538.66}, {"member": "cell 2, O 99 (InGa2)", "r²SCAN, whole hole": 538.6, "r²SCAN, half a hole": 539.0, "LAK, whole hole": 538.58}, {"member": "cell 3, O 118 (InGaZn2)", "r²SCAN, whole hole": 538.71, "r²SCAN, half a hole": 539.04, "LAK, whole hole": 538.65}, {"member": "cell 3, O 122 (Ga3)", "r²SCAN, whole hole": 538.75, "r²SCAN, half a hole": 539.16, "LAK, whole hole": 538.73}, {"member": "cell 3, O 142 (InZn3)", "r²SCAN, whole hole": 538.76, "r²SCAN, half a hole": 539.05, "LAK, whole hole": 538.71}, {"member": "cell 3, O 146 (GaZn3)", "r²SCAN, whole hole": 538.58, "r²SCAN, half a hole": 538.97, "LAK, whole hole": 538.5}, {"member": "cell 3, O 147 (GaZn2)", "r²SCAN, whole hole": 538.87, "r²SCAN, half a hole": 539.17, "LAK, whole hole": 538.81}, {"member": "cell 3, O 148 (Ga3)", "r²SCAN, whole hole": 538.68, "r²SCAN, half a hole": 539.16, "LAK, whole hole": 538.67}, {"member": "cell 3, O 92 (InGaZn2)", "r²SCAN, whole hole": 538.7, "r²SCAN, half a hole": 538.95, "LAK, whole hole": 538.67}, {"member": "cell 3, O 96 (InGaZn)", "r²SCAN, whole hole": 538.18, "r²SCAN, half a hole": 538.47, "LAK, whole hole": 538.14}, {"member": "cell 4, O 101 (Ga2Zn)", "r²SCAN, whole hole": 538.78, "r²SCAN, half a hole": 539.18, "LAK, whole hole": 538.78}, {"member": "cell 4, O 115 (InGaZn)", "r²SCAN, whole hole": 538.66, "r²SCAN, half a hole": 538.94, "LAK, whole hole": 538.62}, {"member": "cell 4, O 120 (GaZn3)", "r²SCAN, whole hole": 538.56, "r²SCAN, half a hole": 538.97, "LAK, whole hole": 538.5}, {"member": "cell 4, O 122 (GaZn3)", "r²SCAN, whole hole": 538.77, "r²SCAN, half a hole": 539.05, "LAK, whole hole": 538.7}, {"member": "cell 4, O 123 (InZn2)", "r²SCAN, whole hole": 538.15, "r²SCAN, half a hole": 538.37, "LAK, whole hole": 538.06}, {"member": "cell 4, O 127 (InGaZn2)", "r²SCAN, whole hole": 538.54, "r²SCAN, half a hole": 538.87, "LAK, whole hole": 538.51}, {"member": "cell 4, O 77 (Ga2Zn)", "r²SCAN, whole hole": 538.69, "r²SCAN, half a hole": 539.15, "LAK, whole hole": 538.62}, {"member": "cell 4, O 82 (Zn4)", "r²SCAN, whole hole": 538.48, "r²SCAN, half a hole": 538.79, "LAK, whole hole": 538.41}, {"member": "cell 5, O 108 (InGaZn)", "r²SCAN, whole hole": 538.64, "r²SCAN, half a hole": 538.88, "LAK, whole hole": 538.61}, {"member": "cell 5, O 112 (Ga2Zn)", "r²SCAN, whole hole": 538.67, "r²SCAN, half a hole": 539.08, "LAK, whole hole": 538.63}, {"member": "cell 5, O 136 (InZn4)", "r²SCAN, whole hole": 538.25, "r²SCAN, half a hole": 538.42, "LAK, whole hole": 538.18}, {"member": "cell 5, O 144 (InZn3)", "r²SCAN, whole hole": 538.49, "r²SCAN, half a hole": 538.72, "LAK, whole hole": 538.44}, {"member": "cell 5, O 149 (GaZn3)", "r²SCAN, whole hole": 538.7, "r²SCAN, half a hole": 539.1, "LAK, whole hole": 538.69}, {"member": "cell 5, O 152 (Ga2Zn)", "r²SCAN, whole hole": 538.56, "r²SCAN, half a hole": 538.97, "LAK, whole hole": 538.54}, {"member": "cell 5, O 82 (InGaZn2)", "r²SCAN, whole hole": 538.67, "r²SCAN, half a hole": 538.94, "LAK, whole hole": 538.65}, {"member": "cell 5, O 98 (InGa2)", "r²SCAN, whole hole": 538.54, "r²SCAN, half a hole": 538.89, "LAK, whole hole": 538.5}, {"member": "cell 6, O 108 (Zn4)", "r²SCAN, whole hole": 538.86, "r²SCAN, half a hole": 539.12, "LAK, whole hole": 538.77}, {"member": "cell 6, O 140 (GaZn3)", "r²SCAN, whole hole": 538.6, "r²SCAN, half a hole": 539.0, "LAK, whole hole": 538.54}, {"member": "cell 6, O 143 (Ga2Zn)", "r²SCAN, whole hole": 538.65, "r²SCAN, half a hole": 539.15, "LAK, whole hole": 538.62}, {"member": "cell 6, O 76 (Zn4)", "r²SCAN, whole hole": 538.48, "r²SCAN, half a hole": 538.67, "LAK, whole hole": 538.43}, {"member": "cell 6, O 79 (In2GaZn)", "r²SCAN, whole hole": 538.13, "r²SCAN, half a hole": 538.39, "LAK, whole hole": 538.1}, {"member": "cell 6, O 87 (InGa2)", "r²SCAN, whole hole": 538.73, "r²SCAN, half a hole": 539.11, "LAK, whole hole": 538.75}, {"member": "cell 6, O 91 (InGaZn)", "r²SCAN, whole hole": 538.4, "r²SCAN, half a hole": 538.72, "LAK, whole hole": 538.33}, {"member": "cell 6, O 92 (GaZn2)", "r²SCAN, whole hole": 538.67, "r²SCAN, half a hole": 539.05, "LAK, whole hole": 538.62}, {"member": "cell 7, O 106 (InGaZn)", "r²SCAN, whole hole": 538.32, "r²SCAN, half a hole": 538.64, "LAK, whole hole": 538.3}, {"member": "cell 7, O 112 (GaZn3)", "r²SCAN, whole hole": 539.15, "r²SCAN, half a hole": 539.44, "LAK, whole hole": 539.11}, {"member": "cell 7, O 127 (Ga2Zn)", "r²SCAN, whole hole": 538.89, "r²SCAN, half a hole": 539.32, "LAK, whole hole": 538.84}, {"member": "cell 7, O 134 (InGaZn)", "r²SCAN, whole hole": 538.44, "r²SCAN, half a hole": 538.75, "LAK, whole hole": 538.37}, {"member": "cell 7, O 146 (GaZn2)", "r²SCAN, whole hole": 538.67, "r²SCAN, half a hole": 539.02, "LAK, whole hole": 538.63}, {"member": "cell 7, O 149 (InZn2)", "r²SCAN, whole hole": 538.51, "r²SCAN, half a hole": 538.79, "LAK, whole hole": 538.42}, {"member": "cell 7, O 71 (GaZn2)", "r²SCAN, whole hole": 538.71, "r²SCAN, half a hole": 539.06, "LAK, whole hole": 538.66}, {"member": "cell 7, O 97 (In2Zn)", "r²SCAN, whole hole": 538.2, "r²SCAN, half a hole": 538.35, "LAK, whole hole": 538.19}, {"member": "cell 8, O 104 (InZn3)", "r²SCAN, whole hole": 538.55, "r²SCAN, half a hole": 538.77, "LAK, whole hole": 538.44}, {"member": "cell 8, O 105 (InZn3)", "r²SCAN, whole hole": 538.63, "r²SCAN, half a hole": 538.89, "LAK, whole hole": 538.58}, {"member": "cell 8, O 109 (InZn2)", "r²SCAN, whole hole": 538.23, "r²SCAN, half a hole": 538.4, "LAK, whole hole": 538.16}, {"member": "cell 8, O 110 (GaZn3)", "r²SCAN, whole hole": 538.59, "r²SCAN, half a hole": 538.88, "LAK, whole hole": 538.53}, {"member": "cell 8, O 120 (GaZn2)", "r²SCAN, whole hole": 538.48, "r²SCAN, half a hole": 538.77, "LAK, whole hole": 538.43}, {"member": "cell 8, O 152 (GaZn2)", "r²SCAN, whole hole": 538.92, "r²SCAN, half a hole": 539.25, "LAK, whole hole": 538.85}, {"member": "cell 8, O 86 (Ga2Zn2)", "r²SCAN, whole hole": 538.56, "r²SCAN, half a hole": 539.04, "LAK, whole hole": 538.52}, {"member": "cell 8, O 99 (GaZn2)", "r²SCAN, whole hole": 538.63, "r²SCAN, half a hole": 538.98, "LAK, whole hole": 538.61}], "agreement": {"margin": 0.1, "all methods": {"on_each_member's_sign": {"agree": 64, "disagree": 0}, "on_each_pair's_order": {"agree": 1169, "disagree": 0, "too_close_to_tell": 847}}, "r²SCAN, half a hole against r²SCAN, whole hole": {"on_each_member's_sign": {"agree": 64, "disagree": 0}, "on_each_pair's_order": {"agree": 1194, "disagree": 0, "too_close_to_tell": 822}, "mean_difference": 0.328, "mean_absolute_difference_as_percent_of_the_mean_size": 0.1, "mean_absolute_difference_in_changes_between_members_as_percent_of_their_mean_size": 43.8}, "LAK, whole hole against r²SCAN, whole hole": {"on_each_member's_sign": {"agree": 64, "disagree": 0}, "on_each_pair's_order": {"agree": 1296, "disagree": 0, "too_close_to_tell": 720}, "mean_difference": -0.0478, "mean_absolute_difference_as_percent_of_the_mean_size": 0.0, "mean_absolute_difference_in_changes_between_members_as_percent_of_their_mean_size": 13.5}}}]}